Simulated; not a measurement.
{"formula": "Sn2Bi2Po5", "space_group": "P-3m1", "property": "Mössbauer parameters", "of": {"nucleus": "119Sn"}, "method": {"name": "r²SCAN+rVV10", "program": "dft", "known_error": "In our tests its isomer shifts missed 27 measured ones by 0.12 mm/s on average, and its splittings were typically a quarter off, and too large for tin(II)."}, "notes": ["The parameters are for atoms at rest. Velocities are for the γ ray of 23.87 keV. The splitting has the sign of eQVzz, for the excited level's tabulated quadrupole moment Q of −132 mb (Stone, IAEA, INDC(NDS)-0833, 2021).", "The isomer shift is against CaSnO₃ or SnO₂, from the density at the nucleus by a straight line that is fitted to the measured shifts of 27 sites. How well it ranks similar crystals hasn't been tested.", "Spin–orbit coupling is left out, which can move the gradients at and beside Sn, Bi and Po. In our tests it moved some heavy elements' by next to nothing, and Bi's in Bi₂Se₃ by over half.", "The remaining notes are on the crystal's structure and ground state.", "Nearly all the compounds of Po from which the hull is built are copies of like elements' compounds, so a missing competing phase is likelier than usual."], "caution": "The crystal's structure or ground state is in some doubt; see the notes after the results.", "structure": {"cell": {"a": 4.532, "c": 17.963}, "sites": [["Sn", "2d", "1/3", "2/3", 0.1061], ["Bi", "2c", 0, 0, 0.3262], ["Po", "1a", 0, 0, 0], ["Po", "2d", "1/3", "2/3", 0.4243], ["Po", "2d", "1/3", "2/3", 0.7898]], "relaxed_in": "r²SCAN+rVV10", "starting_structure": "a guess, made by putting other elements into another crystal's structure, with its cell estimated from like compounds, by learned potentials and a fit to DFT's volumes"}, "values": {"sites": {"Sn": {"isomer_shift_mm_per_s": 3.38, "quadrupole_splitting_mm_per_s": -0.01, "Vzz_1e21_V_per_m2": 0.176, "asymmetry": 0, "Vzz_axis": "along c"}}}, "ground_state": {"method": "r²SCAN+rVV10", "program": "dft", "energy_above_hull_meV_per_atom": 6, "magnetic_order": "none"}, "notes_on_the_results": {"notes": ["By Löwdin's projections, Sn's valence shell holds 1.87 s and 2.06 p electrons, of which the p orbital along the axis of Vzz holds 0.69 electrons, and the two across it 0.68 each on average. These counts move charge from anions to cations, so they compare only between sites with like neighbours, and to about 0.03 electron. In our tests an imbalance of under 0.2 electron followed the gradient poorly. In a few test crystals an s electron was worth about +3.6 mm/s of shift, and a p electron −0.4.", "The remaining notes are on the crystal's structure and ground state.", "The ground state's bands, in r²SCAN+rVV10, touch or overlap only slightly, and that functional can close a real gap.", "Spin–orbit coupling takes the ground state's density of states at the Fermi level from 0.00 to 0.09 per eV per atom."]}, "run_times": {"this_property": ["r²SCAN+rVV10 single point with electric field gradients, 2 runs (9 atoms): 32 s (784 k-points) and 43 s (1,620 k-points) on 16 vCPUs (Intel Xeon).", "r²SCAN+rVV10 single point (9 atoms, 363 k-points): 19 s on 16 vCPUs (Intel Xeon).", "Together these used 25 vCPU-minutes."]}}